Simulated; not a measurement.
{"fragment": "Ta(CH3OH)(CH3O)3(NH)", "formula": "TaC4H14NO4", "face": "ε-TaN(10-11)", "about": "Part of a network of reactions for the thermal atomic layer deposition of TaN on itself. The slab was cut from the crystal at rev-vdW-DF2's lattice (a = 5.210, c = 2.913 Å), and is 9.2 Å thick, with its lowest 58% of atoms held and N outermost. In rev-vdW-DF2 it had the lowest surface energy of 12 endings with the film's own formula, of 4 low-index faces that aren't polar, each in its smallest cell. In rev-vdW-DF2's tests of this slab with Cl, CO and an adatom, a finer k-mesh than the energies' moved an energy of adsorption by up to 0.02 eV (0.7%), a wider cell (where the site was the same) by 0.006 eV (0.3%), and more held layers by 0.03 eV (1.1%), where the percentages are of those energies' mean size. Vibrations are taken on a rigid slab, so by the reduced mass the stretch of a bond to one of its N, other than H's, can be a quarter or more too low. The film is taken to be this form of the crystal, though it may grow in another, or be amorphous.", "method": "Plane-wave PAW DFT. rev-vdW-DF2 made the structures and vibrations, from starts that learned potentials proposed, and r²SCAN+rVV10, optB88-vdW and RPBE are single points on those structures. optB88-vdW is close kin to rev-vdW-DF2, so their agreement shows little, and RPBE has no dispersion, so it binds large fragments too weakly. A star marks what is adsorbed. Each fragment is alone in its cell on a clean face, where a film that grows is crowded and rough. Energies are electronic, with no zero-point energy unless they say so. The slab is Ta84N84, with its lowest 98 atoms held, in a cell of 1.96 nm² by 27.5 Å, with a dipole correction. Its k-mesh is 2×2 shifted for structures and 2×2 shifted for energies, which are extrapolated from a Gaussian smearing of 0.2 eV. Each energy had a search for lower electronic states. rev-vdW-DF2's also tested for a magnet, and the other methods have spin only where it found one. Free molecules and solids were relaxed in rev-vdW-DF2 too, in cells and meshes of their own, and each method has one cutoff for them and the slab. Atoms count as bonded within 1.22 times the sum of their covalent radii plus 0.1 Å, and hollows of different stacking aren't told apart. Wavenumbers are with the slab held still, so by the reduced mass the stretch of a bond to one of its atoms is too low, by up to about half where that atom is much the lighter.", "search": "The learned potential PET-MAD relaxed 112 starts, which were made by docking it at random sites. It then tried 96 changes to the lowest. Another learned potential relaxed 144 more starts. DFT relaxed 4 of the proposed structures.", "known_errors": ["Against 9 binding energies of H, O and small molecules on Ru, Rh and Ir, derived from measurements, the mean absolute error was 0.33 eV (29% of the mean size) in rev-vdW-DF2, 0.49 (43%) in r²SCAN+rVV10, 0.33 (29%) in optB88-vdW and 0.29 (25%) in RPBE. In rev-vdW-DF2, all of them were too strong. RPBE's error is mostly that of NH₃ and two alkanes, which it binds too weakly or not at all. In rev-vdW-DF2, 7 differences between them of over 0.2 eV (0.61 on average) were 25% off, and 100% had the right sign. So rev-vdW-DF2 missed our pass mark (0.2 eV and 25%, with differences under 50% off and 85% right in sign). Trends between faces are barely tested. No measured case had a halogen, a precursor or a large ligand, or was on Mo or a compound.", "In all 26 whole reactions that were checked against tabulated enthalpies (of metal halides, carbonyls and RuO₄), all four methods put the way from the gaseous precursor to the film too far uphill, by a mean 1.6 to 1.9 eV a molecule (47% to 57% of the mean size). Their spread doesn't show this error, and how it's shared among the steps is unknown.", "A random 75 early fragments were searched again, about three times as hard and from another seed. In rev-vdW-DF2 that found a state over 0.1 eV lower (3% of a mean formation energy) in 6 of them, by at most 0.8 eV. The larger ones among them had had about 50 to 65 starts on PET-MAD, where later ones have 112."], "first_starts_that_became_something_else_on_PET-MAD": {"Ta(CH3O)3(NH)* + CH3OH*": 22, "Ta(CH3OH)(CH3O)2(NH)* + CH3O*": 12, "Ta(CH3O)4(NH)* + H*": 9, "Ta(CH3O)3(NH2)* + CH3O*": 2, "others": 5}, "formation_energy_eV": {"reaction": "Ta(solid) + 4 CH4(g) + 4 H2O(g) + NH3(g) → Ta(CH3OH)(CH3O)3(NH)* + 6.5 H2(g)", "rev-vdW-DF2": -2.84, "r²SCAN+rVV10": -3.05, "optB88-vdW": -3.41, "RPBE": 0.72, "range": "4.13 eV, 165% of their mean size (0.57 eV without RPBE)", "signs": "differ, but only by RPBE's"}, "in_rev-vdW-DF2": {"bonded": "Ta to 1 N and 3 Ta; O to 1 Ta (×2); N to 2 Ta", "bonds_to_the_slab_Å": {"Ta1–N(s)": [2.08], "Ta1–Ta(s)": [2.96, 2.99, 3.59], "O12–Ta(s)": [2.15], "O22–Ta(s)": [2.11], "N23–Ta(s)": [2.12, 2.27]}, "own_bonds_Å": {"Ta1–O6": 2.2, "C2–O6": 1.44, "Ta1–O12": 2.15, "C8–O12": 1.44, "Ta1–O17": 1.93, "C13–O17": 1.4, "Ta1–O22": 2.07, "C18–O22": 1.44, "Ta1–N23": 2.03}, "bader_charge_e": -0.52, "bader_charges_e": {"Ta1": 2.45, "C2": 0.45, "O6": -1.12, "C8": 0.45, "O12": -1.16, "C13": 0.55, "O17": -1.16, "C18": 0.47, "O22": -1.17, "N23": -1.42}, "work_function_eV": {"clean": 4.27, "with_it": 3.36}, "d_band_centre_of_the_bonded_atoms_when_clean_eV": 0.9, "largest_move_of_a_slab_atom_Å": 0.18, "wavenumbers_cm-1": "43 52 63 65 92 97 105 118 125 131 144 153 157 181 199 209 213 238 246 269 289 319 365 373 391 413 443 455 479 607 681 777 953 961 987 1007 1073 1117 1124 1126 1135 1135 1141 1145 1146 1305 1397 1403 1408 1418 1426 1431 1434 1438 1442 1444 1451 1454 2889 2899 2918 2933 2937 2949 2957 2991 3011 3014 3020 3030 3076 3245", "poses_and_their_eV_above_it_on_the_structures_mesh": [["Ta to 1 N and 3 Ta; O to 1 Ta (×2); N to 2 Ta", 0.0], ["Ta to 2 N and 4 Ta; O to 1 Ta (×3); N to 2 Ta", 0.1], ["Ta to 2 N and 4 Ta; O to 2 Ta; O to 1 Ta; N to 2 Ta", 0.17]], "structure_Å": "Ta1 0.00 0.00 1.58; C2 1.28 2.64 3.14; H3 0.77 3.50 2.67; H4 2.27 2.95 3.49; H5 0.68 2.26 3.98; O6 1.42 1.56 2.20; H7 2.05 1.79 1.45; C8 -2.89 -0.73 2.39; H9 -2.89 0.32 2.70; H10 -2.62 -1.37 3.24; H11 -3.88 -1.01 2.01; O12 -1.93 -0.92 1.33; C13 -0.61 -0.36 4.81; H14 0.23 -0.15 5.49; H15 -1.48 0.23 5.14; H16 -0.86 -1.43 4.89; O17 -0.27 -0.01 3.49; C18 0.06 -3.07 2.29; H19 -0.93 -3.35 1.88; H20 0.74 -3.93 2.18; H21 -0.02 -2.79 3.34; O22 0.62 -1.98 1.55; N23 -1.04 1.49 0.68; H24 -0.71 2.37 1.11; Ta(s) 0.07 1.00 -1.24; Ta(s) -2.34 -1.45 -0.72; Ta(s) 0.99 -1.83 -0.52; N(s) 1.50 0.10 0.14; Ta(s) -2.71 2.02 -0.52"}, "run_times": ["a search for a fragment's poses with the learned potential PET-MAD (192 atoms): 2,929 s on 16 vCPUs (Intel Xeon).", "relaxations with a learned potential, and not DFT (192 atoms): 52 s on one shared H100.", "rev-vdW-DF2 relaxation of a slab, 5 runs (168 to 192 atoms): 202 to 9,070 s each on 16 vCPUs (AMD EPYC, Intel Xeon).", "a run of the DFT code that needed more memory, 2 runs (168 to 192 atoms): 312 to 599 s each on 16 vCPUs (AMD EPYC).", "rev-vdW-DF2 single point on a slab, with a search for lower electronic states, 2 runs (168 to 192 atoms): 611 to 890 s each on 32 vCPUs (AMD EPYC).", "r²SCAN+rVV10 single point on a slab, with a search for lower electronic states, 2 runs (168 to 192 atoms): 1,000 to 1,292 s each on 16 vCPUs (Intel Xeon).", "optB88-vdW single point on a slab, with a search for lower electronic states, 2 runs (168 to 192 atoms): 311 to 496 s each on 16 vCPUs (AMD EPYC, Intel Xeon).", "RPBE single point on a slab, with a search for lower electronic states, 2 runs (168 to 192 atoms): 344 to 431 s each on 16 vCPUs (Intel Xeon).", "rev-vdW-DF2 single point on a slab, with a search for lower electronic states (168 atoms): 192 s on 16 vCPUs (AMD EPYC).", "rev-vdW-DF2 force constants of an adsorbate by finite differences in the DFT code, 4 runs (192 atoms): 4,326 to 11,546 s each on 16 vCPUs (AMD EPYC, Intel Xeon)."]}